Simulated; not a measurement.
{"formula": "VO3", "space_group": "C2/m", "property": "vacancy", "of": {"defect": "V vacancy", "charge": 0}, "method": {"name": "r²SCAN+rVV10 supercell, relaxed in a fixed cell", "program": "dft", "known_error": "In 25 pure metals the vacancy's energy was 0.3 eV from the measured one on average and up to 1.1 eV off, and five vacancies other than O's in compounds with a gap were 0.2 to 1.1 eV too low; no alloy or metallic compound was checked, and of magnetic compounds only two oxides, whose O vacancies were 0.3 and 0.9 eV too high."}, "notes": ["Only the neutral defect was calculated, though in a crystal with a gap a charged one may cost less.", "An element's sites are numbered in the order in which the structure lists them.", "The remaining notes are on the crystal's structure and ground state.", "Where the moments lie on non-metals, the gap in r²SCAN+rVV10 can be far narrower than a hybrid functional's.", "r²SCAN+rVV10 can choose the wrong magnetic order, or give one to a crystal that really has none."], "caution": "The crystal's structure or ground state is in some doubt; see the notes after the results.", "structure": {"cell": {"a": 11.617, "b": 3.59, "c": 10.472, "beta": 94.16}, "sites": [["V", "4i", 0.0751, 0, 0.1486], ["V", "4i", 0.2161, 0, 0.8491], ["O", "4i", 0.0728, 0, 0.2972], ["O", "4i", 0.0744, 0, 0.9096], ["O", "4i", 0.1948, 0, 0.7008], ["O", "4i", 0.2468, 0, 0.1103], ["O", "4i", 0.3879, 0, 0.8819], ["O", "4i", 0.4518, 0, 0.4746]], "relaxed_in": "r²SCAN+rVV10", "starting_structure": "a calculated one from the Alexandria database"}, "values": {"formation_energy_with_its_atom_put_in_its_element_eV": null, "element_as": null, "change_of_net_moment_muB": null}, "ground_state": {"method": "r²SCAN+rVV10", "program": "dft", "energy_above_hull_meV_per_atom": 48, "magnetic_order": "antiferromagnetic"}, "notes_on_the_results": {"notes": ["Its energy isn't settled. Of the 56 atoms over 5.1 Å away, it moves 1 by more than the 0.5 Å that is allowed. The largest such move is O's 2.70 Å, so the supercell may be too small for it, or the crystal unstable. In a supercell of 96 atoms that repeats every 10.7 Å, the calculation gave 9.36 eV for the vacancy on V2, against bcc V (space group Im-3m). That is after 0.70 eV was taken off, by an estimate, for electrons or holes that crowd the bands. The cell's net moment changed by 1.71 μB. A lone vacancy's energy in this crystal may be very different, so nothing here counts as a value. A learned potential (PET-OMat) gave DFT its first guess. 19 further starting structures for DFT had a new bond or two between the vacancy's anions, or one anion moved into the empty site. One of the second kind gave the lowest form.", "The remaining notes are on the crystal's structure and ground state.", "Learned potentials relaxed some other structures of this formula and put them higher, and DFT didn't calculate them, so one may still be lower."]}, "run_times": {"this_property": ["The learned potential PET-OMat, relaxations of a supercell with a vacancy (95 atoms, 2 defect positions): 11 min on 16 vCPUs (AMD EPYC).", "r²SCAN+rVV10 relaxation in a fixed cell, 27 runs (12 k-points, spin-polarised): from 6.9 min (95 atoms, 7 steps) to 53 min (95 atoms, 37 steps) on 16 vCPUs, summing to 9.9 h.", "r²SCAN+rVV10 single point, 35 runs (spin-polarised): from 44 s (32 atoms, 36 k-points) to 8.3 min (95 atoms, 12 k-points) on 16 vCPUs, summing to 2.8 h.", "Together these used 205 vCPU-hours.", "Its runs, timed or not, include those on the perfect crystal, but not any shared ones behind its element's energy."]}}